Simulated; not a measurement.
{"formula": "K4InI5", "space_group": "R-3m", "property": "orbital make-up of the electronic states", "method": {"name": "r²SCAN+rVV10, with Löwdin's projections of the states", "program": "our DFT code", "known_error": "In our tests on 61 crystals, our DFT code and VASP agreed within 0.05 eV on a centre and 1 point on a share nine times in ten, but another choice of orbitals often changes a share by 10 to 60% of itself, and typically moves a centre by 0.1 eV, or by 0.3 for an early metal's d and 0.7 for a metal's p."}, "notes": ["Our DFT code projects the states on free atoms' orbitals, made orthogonal by Löwdin's method, and our own script averages over energy, so counts and shares are approximate.", "A shell's centre is the mean energy of the middle 80% of its filled states, over all its element's atoms, and its marks are the means around their 10% and 90% points. Its count includes its share of the bonds, so a formally empty shell has one too.", "Energies are from the valence-band top, and states are counted down to −17 eV. A shell may have gaps between its marks, so its centre is a mean and needn't be a level. Weight in a distant band can pull a mark far out, and the centre too.", "The shares of the highest filled and the lowest empty state are means over any states that are degenerate with them. Those within 0.3 eV can differ, since a flatter band nearby can outweigh that state.", "The rest of the states lies in shells that aren't named, such as most elements' outer s, or in no orbital, as between the atoms. Most metals' empty p shells aren't projected on, so their neighbours' counts and shares take in part of that weight.", "These states are calculated without spin–orbit coupling, which would split I 5p and In 5p.", "The remaining notes are on the crystal's structure and ground state.", "The gap of a halide in r²SCAN+rVV10 is typically 25 to 35% too narrow, by our tests."], "values": {"filled_shells": {"K 3p": {"electrons_per_atom": 6.0, "centre_eV": -13.26, "lower_mark_eV": -13.4, "upper_mark_eV": -13.2}, "In 5s": {"electrons_per_atom": 2.0, "centre_eV": -2.44, "lower_mark_eV": -3.9, "upper_mark_eV": 0.0}, "In 5p": {"electrons_per_atom": 0.9, "centre_eV": null, "lower_mark_eV": null, "upper_mark_eV": -1.6}, "I 5p": {"electrons_per_atom": 5.6, "centre_eV": -1.63, "lower_mark_eV": -2.3, "upper_mark_eV": -1.1}}, "shares_within_0.3_eV_of_the_valence_band_top_percent": {"I 5p": 58, "In 5s": 39, "the rest": 3}, "shares_within_0.3_eV_of_the_conduction_band_bottom_percent": {"In 5p": 70, "I 5p": 3, "the rest": 26}, "shares_of_the_highest_filled_state_percent": {"I 5p": 60, "In 5s": 37, "the rest": 3}, "shares_of_the_lowest_empty_state_percent": {"In 5p": 69, "I 5p": 1, "the rest": 30}}, "structure": {"cell": {"a": 4.94, "c": 60.641}, "sites": [["K", "6c", 0, 0, 0.2001], ["K", "6c", 0, 0, 0.3997], ["In", "3a", 0, 0, 0], ["I", "3b", 0, 0, 0.5], ["I", "6c", 0, 0, 0.0998], ["I", "6c", 0, 0, 0.3003]], "relaxed_in": "r²SCAN+rVV10", "starting_structure": "a calculated one from the Alexandria database"}, "ground_state": {"method": "r²SCAN+rVV10", "program": "our DFT code", "energy_above_hull_meV_per_atom": 17, "magnetic_order": "none"}, "notes_on_the_results": {"notes": ["Part of In 5p lies far down, among the s bands, which pull its lower mark down to −11.8 eV, and can pull its centre too, which comes out at −3.24 eV, so neither is given as a value.", "The highest energy at which K 3p holds most of the states is −13.21 eV, and the next band begins 1.20 eV above that."]}, "run_times": {"this_property": ["Our DFT code, r²SCAN+rVV10 single point with density of states (10 atoms, 6×6×6 k-mesh, 13×13×13 k-mesh for the density of states): 58 s on 16 vCPUs (Intel Xeon)."]}}